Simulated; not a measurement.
{"series": "β-Hydride elimination from NiPr2 in Hf(NiPr2)Z3, in the gas", "what_changes": "the ligand Z, which stays", "about": "These values are gathered from the members' own records, and the series may have further members that aren't given here. A pair of members is compared in the methods that have both. The methods disagree on it if two put it in opposite orders, each by more than any stated margin, and it's otherwise too close to tell if one is within that margin. Signs are counted likewise. A percentage is null where the mean size is within the margin. Agreement between methods doesn't show that they're right.", "quantities": [{"quantity": "the reaction's enthalpy at 298 K, in kJ/mol", "methods_and_checks": ["Single points, in Gaussian bases, on PBE0-D3(BJ) structures, with shared vibrational and spin–orbit terms. CCSD(T) is in a triple-zeta basis, with MP2's correction to quadruple zeta. A member may never have been made. The check that follows covers only the members that are marked as within it. On 16 measured enthalpies of reductive elimination (of H2, CH4, SiH4 or a halogen, mostly from groups 13 and 14), ωB97M-V is off by a mean of 11 kJ/mol (3.7%), and passes the marks that were set beforehand."], "members": [{"member": "HfCl3(NiPr2) (Z = Cl)", "ωB97M-V": 210.3, "PBE0-D3(BJ)": 218.5, "r²SCAN-D4": 212.8, "ωB97M(2)": 222.2, "CCSD(T)": 221.1}, {"member": "Hf(NMe2)3(NiPr2) (Z = NMe2, dimethylamido)", "ωB97M-V": 168.6, "PBE0-D3(BJ)": 173.2, "r²SCAN-D4": 164.3, "ωB97M(2)": 173.5}, {"member": "Hf(NiPr2)4 (Z = NiPr2, diisopropylamido)", "ωB97M-V": 136.4, "PBE0-D3(BJ)": 134.8, "r²SCAN-D4": 123.2, "ωB97M(2)": 136.3}, {"member": "Hf(NiPr2)(OMe)3 (Z = OMe, methoxo)", "ωB97M-V": 162.1, "PBE0-D3(BJ)": 166.8, "r²SCAN-D4": 162.2, "ωB97M(2)": 167.6, "CCSD(T)": 169.2}], "agreement": {"margin": 4.0, "all methods": {"on_each_member's_sign": {"agree": 4, "disagree": 0}, "on_each_pair's_order": {"agree": 5, "disagree": 0, "too_close_to_tell": 1}}, "PBE0-D3(BJ) against ωB97M-V": {"on_each_member's_sign": {"agree": 4, "disagree": 0}, "on_each_pair's_order": {"agree": 6, "disagree": 0}, "mean_difference": 3.98, "mean_absolute_difference_as_percent_of_the_mean_size": 2.8, "mean_absolute_difference_in_changes_between_members_as_percent_of_their_mean_size": 12.9}, "r²SCAN-D4 against ωB97M-V": {"on_each_member's_sign": {"agree": 4, "disagree": 0}, "on_each_pair's_order": {"agree": 5, "disagree": 0, "too_close_to_tell": 1}, "mean_difference": -3.72, "mean_absolute_difference_as_percent_of_the_mean_size": 3.0, "mean_absolute_difference_in_changes_between_members_as_percent_of_their_mean_size": 22.6}, "ωB97M(2) against ωB97M-V": {"on_each_member's_sign": {"agree": 4, "disagree": 0}, "on_each_pair's_order": {"agree": 6, "disagree": 0}, "mean_difference": 5.55, "mean_absolute_difference_as_percent_of_the_mean_size": 3.3, "mean_absolute_difference_in_changes_between_members_as_percent_of_their_mean_size": 16.0}, "CCSD(T) against ωB97M-V": {"on_each_member's_sign": {"agree": 2, "disagree": 0}, "on_each_pair's_order": {"agree": 1, "disagree": 0}, "mean_difference": 8.95, "mean_absolute_difference_as_percent_of_the_mean_size": 4.8, "mean_absolute_difference_in_changes_between_members_as_percent_of_their_mean_size": 7.7}}}, {"quantity": "the saddle point's enthalpy over the separate reactants at 298 K, in kJ/mol", "methods_and_checks": ["Single points, in Gaussian bases, on PBE0-D3(BJ) structures, with shared vibrational and spin–orbit terms. CCSD(T) is in a triple-zeta basis, with MP2's correction to quadruple zeta. A member may never have been made. The check that follows covers only the members that are marked as within it. A check on 9 measured activation energies (of β-hydride elimination from alkyls of B, Al and Ga, and of the decay of SiH4, Si2H6 and GeH4) missed its marks, as only 5 gave a saddle in PBE0. With ωB97M-V added for such saddles, 9 of the same cases give one, and ωB97M-V is off by a mean of 10 kJ/mol (6.3%), and most on Si2H6, whose saddle lies under its products. Its changes between like molecules are 83% off, and too few are clear for a verdict."], "members": [{"member": "HfCl3(NiPr2) (Z = Cl)", "note": "In enthalpy the saddle lies below the separate products, so parting those takes more than this barrier.", "ωB97M-V": 163.5, "PBE0-D3(BJ)": 169.7, "r²SCAN-D4": 164.4, "ωB97M(2)": 169.6, "CCSD(T)": 174.0}, {"member": "Hf(NMe2)3(NiPr2) (Z = NMe2, dimethylamido)", "note": "In enthalpy the saddle lies below the separate products, so parting those takes more than this barrier.", "ωB97M-V": 151.0, "PBE0-D3(BJ)": 157.5, "r²SCAN-D4": 145.9, "ωB97M(2)": 153.1}, {"member": "Hf(NiPr2)4 (Z = NiPr2, diisopropylamido)", "note": "PBE0-D3(BJ) gave no saddle here that could be followed down to both sides, so for this barrier the structures and vibrations of the saddle and the reactants are ωB97M-V's.", "ωB97M-V": 157.0, "PBE0-D3(BJ)": 163.0, "r²SCAN-D4": 152.5, "ωB97M(2)": 159.4}, {"member": "Hf(NiPr2)(OMe)3 (Z = OMe, methoxo)", "note": "In enthalpy the saddle lies below the separate products, so parting those takes more than this barrier.", "ωB97M-V": 159.8, "PBE0-D3(BJ)": 162.9, "r²SCAN-D4": 152.1, "ωB97M(2)": 162.2, "CCSD(T)": 166.8}], "agreement": {"margin": 4.0, "all methods": {"on_each_member's_sign": {"agree": 4, "disagree": 0}, "on_each_pair's_order": {"agree": 4, "disagree": 0, "too_close_to_tell": 2}}, "PBE0-D3(BJ) against ωB97M-V": {"on_each_member's_sign": {"agree": 4, "disagree": 0}, "on_each_pair's_order": {"agree": 4, "disagree": 0, "too_close_to_tell": 2}, "mean_difference": 5.45, "mean_absolute_difference_as_percent_of_the_mean_size": 3.5, "mean_absolute_difference_in_changes_between_members_as_percent_of_their_mean_size": 25.8}, "r²SCAN-D4 against ωB97M-V": {"on_each_member's_sign": {"agree": 4, "disagree": 0}, "on_each_pair's_order": {"agree": 4, "disagree": 0, "too_close_to_tell": 2}, "mean_difference": -4.1, "mean_absolute_difference_as_percent_of_the_mean_size": 2.9, "mean_absolute_difference_in_changes_between_members_as_percent_of_their_mean_size": 65.5}, "ωB97M(2) against ωB97M-V": {"on_each_member's_sign": {"agree": 4, "disagree": 0}, "on_each_pair's_order": {"agree": 4, "disagree": 0, "too_close_to_tell": 2}, "mean_difference": 3.25, "mean_absolute_difference_as_percent_of_the_mean_size": 2.1, "mean_absolute_difference_in_changes_between_members_as_percent_of_their_mean_size": 29.8}, "CCSD(T) against ωB97M-V": {"on_each_member's_sign": {"agree": 2, "disagree": 0}, "on_each_pair's_order": {"agree": 0, "disagree": 0, "too_close_to_tell": 1}, "mean_difference": 8.75, "mean_absolute_difference_as_percent_of_the_mean_size": 5.4, "mean_absolute_difference_in_changes_between_members_as_percent_of_their_mean_size": null}}}]}